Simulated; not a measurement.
{"formula": "C6H12ClNO2", "space_group": "P2_1", "property": "band gap", "method": {"name": "HSE06, without phonons or spin–orbit coupling, but for the values that name the coupling", "program": "dft", "known_error": "In our tests on crystals of molecules or rare-gas atoms, HSE06's gap was 2 to 4.6 eV narrower than our G₀W₀'s and 3.8 narrower than one measured band gap, though 0.3 above one edge of absorption."}, "notes": ["HSE06's band edges were sought on its k-mesh, at points where the ground state's bands lie at or near their edges, and where its own levels pointed to a narrower gap. So a place that symmetry doesn't fix is usually taken from those bands, and is only rough.", "Coordinates of k are in the reciprocal axes of the conventional cell."], "values": {"band_gap_eV": 6.6, "gap_type": "indirect", "valence_top_at": "near k = (0.42, 0.38, −0.04)", "conduction_bottom_at": "zone-boundary point k = (0, 0, 0.5)", "least_direct_gap_eV": 6.69, "least_direct_gap_at": "zone-boundary point k = (0, 0, 0.5)", "band_gap_with_spin_orbit_eV": 6.59}, "structure": {"cell": {"a": 7.132, "b": 6.982, "c": 7.729, "beta": 98.06}, "sites": [["C", "2a", 0.0353, 0, 0.2646], ["C", "2a", 0.0629, 0.5483, 0.5777], ["C", "2a", 0.0899, 0.5514, 0.9039], ["C", "2a", 0.2527, 0.4432, 0.5922], ["C", "2a", 0.3477, 0.4701, 0.4311], ["C", "2a", 0.3796, 0.4965, 0.7601], ["H", "2a", 0.0242, 0.0105, 0.5451], ["H", "2a", 0.0298, 0.5073, 0.0194], ["H", "2a", 0.071, 0.847, 0.2653], ["H", "2a", 0.0894, 0.7029, 0.5752], ["H", "2a", 0.118, 0.7052, 0.9106], ["H", "2a", 0.1677, 0.0794, 0.2691], ["H", "2a", 0.2242, 0.2886, 0.5961], ["H", "2a", 0.2636, 0.3073, 0.9177], ["H", "2a", 0.3644, 0.4927, 0.0257], ["H", "2a", 0.4147, 0.6488, 0.7643], ["H", "2a", 0.4142, 1.003, 0.6494], ["H", "2a", 0.4898, 0.9137, 0.2208], ["O", "2a", 0.2609, 0.465, 0.284], ["O", "2a", 0.466, 0.9943, 0.535], ["N", "2a", 0.2784, 0.4554, 0.9123], ["Cl", "2a", 0.3078, 0.0143, 0.8697]], "relaxed_in": "r²SCAN+rVV10", "starting_structure": "a measured one from the Crystallography Open Database"}, "ground_state": {"method": "r²SCAN+rVV10", "program": "dft", "energy_above_hull_meV_per_atom": 109, "band_gap_eV": 5.46, "magnetic_order": "none"}, "notes_on_the_results": {"notes": ["The gap with spin–orbit coupling is HSE06's, less the 0.01 eV that the coupling takes from the gap in r²SCAN on this structure.", "The remaining notes are on the crystal's structure and ground state.", "Its volume ends 5% smaller than in the measured structure from which it began. The calculation leaves out thermal and zero-point expansion."]}, "run_times": {"this_property": ["HSE06 single point with band energies (44 atoms, 3×3×3 k-mesh, bands at 8 k-points): 24 s on 16 vCPUs (AMD EPYC).", "r²SCAN single point (44 atoms, 24 k-points): 31 s on 4 vCPUs (Intel Xeon).", "r²SCAN single point (44 atoms, 120 k-points): 14 s on 16 vCPUs (AMD EPYC).", "r²SCAN single point with band energies, 3 runs (44 atoms, 24 k-points): from 7 s (bands at 17 k-points) to 18 s (bands at 86 k-points) on 16 vCPUs (AMD EPYC), summing to 35 s.", "r²SCAN+SOC single point with band energies (44 atoms, 24 k-points, with a search for the band edges over many further k-points): 55 s on 16 vCPUs (AMD EPYC).", "Together these used 36 vCPU-minutes.", "Of these, the runs added for a study of the band edges with spin–orbit coupling (methods run: r²SCAN, r²SCAN+SOC) used 30 vCPU-minutes.", "A calculation may also rest on runs that weren't added for it."]}}